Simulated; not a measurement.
{"formula": "Ag2CuAlO4", "space_group": "P2/m", "property": "magnetic ground state among collinear orders", "method": {"name": "r²SCAN", "program": "dft", "known_error": "On insulators without a U in our tests, it told rightly whether a magnet has a net moment or is an antiferromagnet in 124 of 135, missed measured ordered moments by 0.4 μB on average, and gave an order to 9 of 22 that really have none. Its competing phases and elements may have used one too. Put on one zero, their energies agreed within 0.13 meV per atom in nine of ten, but about one magnetic run in fifty ended in another state."}, "notes": ["The moments are spins alone, and a site's is that within a sphere whose radius is about 0.4 of its atom's shortest bond.", "A label such as O1 counts that element's sites, in the structure's order."], "caution": "Some of these results are doubtful; see the notes after them.", "structure": {"cell": {"a": 5.064, "b": 2.917, "c": 6.367, "beta": 105.37}, "sites": [["Ag", "1a", 0, 0, 0], ["Ag", "1e", 0.5, 0.5, 0], ["Cu", "1f", 0, 0.5, 0.5], ["Al", "1g", 0.5, 0, 0.5], ["O", "2m", 0.1261, 0, 0.3392], ["O", "2n", 0.3985, 0.5, 0.6597]], "relaxed_in": "r²SCAN", "starting_structure": "a calculated one, made by putting other elements into a structure from the Materials Project or the Crystallography Open Database and relaxing it with the learned potential PET-OMat"}, "values": {"magnetic_order": "antiferromagnetic", "kind_of_order_is_decided_in_this_method": true, "net_moment_μB_per_formula_unit": 0.0, "site_moments_μB": {"Cu": [0.96, -0.96], "O1": [0.26, -0.26], "O2": [0.13, -0.13]}, "list_of_orders": [{"order": "the ground state's order (spins opposed in none of the Cu–Cu pairs at 2.92 Å, all at 5.07 Å and none at 6.37 Å)", "energy_meV_per_magnetic_atom": -45}, {"order": "spins opposed in half of the Cu–Cu pairs at 2.92 Å, all at 5.07 Å and all at 6.37 Å", "energy_meV_per_magnetic_atom": -14.5}, {"order": "spins opposed in none of the Cu–Cu pairs at 2.92 Å, none at 5.07 Å and all at 6.37 Å", "energy_meV_per_magnetic_atom": -9.1}, {"order": "spins opposed in all of the Cu–Cu pairs at 2.92 Å, none at 5.07 Å and none at 6.37 Å", "energy_meV_per_magnetic_atom": -7.6}, {"order": "parallel spins", "energy_meV_per_magnetic_atom": 0}]}, "ground_state": {"method": "r²SCAN", "program": "dft", "energy_above_hull_meV_per_atom": 0}, "notes_on_the_results": {"notes": ["By their coarse meshes of k-points, the list's energies can be several meV off.", "Spins are parallel out to 2.92 Å, and opposed in all of the Cu–Cu pairs at 5.06 Å and in 2/3 at 5.84 Å. The spins form alternating (100) layers, 4.9 Å apart.", "This is the lowest state found from 14 collinear starts. The list's distances and energies, per Cu, are from rougher runs with fewer k-points, on the structure relaxed from parallel spins. With the two compared states relaxed and with the full k-points, this state lies 45 meV per Cu below parallel spins. The list leaves out further states, from −5.2 up. In the list, the state at 0 is a metal.", "Without a U, the gap in r²SCAN of a compound with moments on an open d shell can be several times too narrow."]}}